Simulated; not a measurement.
{"series": "XPS lines: the dangling bond left at site 127 in a stack of SiO₂ on Si(110), and in stacks of the same bonding, by the channel's share of Ge", "what_changes": "the channel's share of Ge. The atom with the hole differs too, as each member says", "about": "These values are gathered from the members' own records, and the series may have further members that aren't given here. A pair of members is compared in the methods that have both. The methods disagree on it if two put it in opposite orders, each by more than any stated margin, and it's otherwise too close to tell if one is within that margin. Signs are counted likewise. A percentage is null where the mean size is within the margin. Agreement between methods doesn't show that they're right.", "quantities": [{"quantity": "the change that the defect makes in an atom's O 1s binding energy, in eV, with the defect in charge +1", "methods_and_checks": [{"for": ["0%: a dangling bond on Si, backed by three O (built at H127), 4.0 Å into the amorphous SiO₂ from interface 2: O168, 1.8 Å from the defect's centre, with bonds to three Si"], "about": "XPS binding energies by ΔSCF in VASP 6.6.1, with plane waves to 420 eV and PAW potentials, in the screened hybrid HSE06, the meta-GGA r²SCAN and the GGA PBEsol, each self-consistent. A binding energy is the total energy with one core electron taken from one atom, less the ground state's, with the atoms held. The valence electrons relax about the hole. The hole is spherical and has no spin, and the other core electrons are frozen, so there are no multiplets, spin–orbit splittings, satellites or widths. The structures were relaxed beforehand in our DFT code's HSE06. The runs have the one k-point (¼, ¼, ¼). The electron leaves the cell, and the hole's periodic images are removed by this study's own solution of Komsa and Pasquarello's model, with the layers' calculated optical permittivities. That leaves a lone hole at its nearest interface, with the thick layer on each side going on for ever, and with any layer of under 8.5 Å between them as it is. No layer has free carriers. The defect has the lowest form that a search found near its site, from starts that were built by rule or proposed by learned potentials. It's named as it was built, and its bonds show what it became. Only a few of the added and near atoms have a hole. Most near ones were picked for a bond to an added atom or for the largest change of their potential in our DFT code, so they aren't typical. Each charge has the spin that a search for lower electronic states found in our DFT code, and keeps it with the hole. Of the charges that stayed at the defect, those given are up to three that HSE06 has lowest as the Fermi level crosses the gap of Si, with the one at its top, and the neutral one of a bare O vacancy. None under −4 was tried, and those over +4 only for some impurities and added protons. The defect's own images are removed by that model too, with static permittivities, and its cell is lined up with the clean stack at the far atoms. Each binding energy is calculated as a difference from the same line in a gas, and put on an absolute scale by the measured O 1s at 539.9 eV in H₂O (as given in Huang, J. Chem. Theory Comput., 20, 7990, 2024). A shift uses no measured value. The valence edge of Si is its bulk's, at the layer's middle in the clean stack, in each functional's own bands, and a crystal's includes spin–orbit coupling. Its distance from this cell's last filled level is our DFT code's, with r²SCAN's for PBEsol. A measurement from the Fermi level is higher by that level's height over the edge. Against measurements, this study's HSE06 values (r²SCAN's at metals) were off on average by 0.32 eV (28.4%) in 55 shifts of atoms at interfaces or defects (with the right sign in 50 of the 51 of 0.3 eV or more), 0.33 eV (12.1%) in 16 shifts between layers (with the right sign in 16 of the 16 of 0.3 eV or more) and 0.42 eV (42% of a typical shift of 1 eV) in 38 lines counted from another element's or from a metal's Fermi level. Our marks are 25% with nine right signs in ten for each of the first two groups, and 0.5 eV for the third. By those, the first misses. Without GeO₂'s values, whose miss led us to change Ge's PAW file, the first group was 0.29 eV (26.6%) off, and the first misses. 49 more measured values have no calculated one. A measured peak's assignment to a bonding is itself often inferred, and some were measured on another shell, as Ga's and Ge's 3d. Of the shifts in the first two groups, O's 12 were 0.50 eV (32.1%) off. As a test of the frozen core, HSE06's shifts between gas molecules were set against all-electron ΔSCF in PySCF: O 1s was, on average over 15 shifts, 0.02 eV (1%) off. Each value is one atom's, in one small model, and atoms of one bonding differ by a few tenths of an eV in a glass. The core is frozen but for the hole."}, {"for": ["25%: a dangling bond on Si, backed by three O (built at H127), 4.0 Å into the amorphous SiO₂ from interface 2: O168, 1.8 Å from the defect's centre, with bonds to three Si"], "about": "XPS binding energies by ΔSCF in VASP 6.6.1, with plane waves to 420 eV and PAW potentials, in the screened hybrid HSE06, the meta-GGA r²SCAN and the GGA PBEsol, each self-consistent. A binding energy is the total energy with one core electron taken from one atom, less the ground state's, with the atoms held. The valence electrons relax about the hole. The hole is spherical and has no spin, and the other core electrons are frozen, so there are no multiplets, spin–orbit splittings, satellites or widths. The structures were relaxed beforehand in our DFT code's HSE06. The runs have the one k-point (¼, ¼, ¼). The electron leaves the cell, and the hole's periodic images are removed by this study's own solution of Komsa and Pasquarello's model, with the layers' calculated optical permittivities. That leaves a lone hole at its nearest interface, with the thick layer on each side going on for ever, and with any layer of under 8.5 Å between them as it is. No layer has free carriers. The defect has the lowest form that a search found near its site, from starts that were built by rule or proposed by learned potentials. It's named as it was built, and its bonds show what it became. Only a few of the added and near atoms have a hole. Most near ones were picked for a bond to an added atom or for the largest change of their potential in our DFT code, so they aren't typical. Each charge has the spin that a search for lower electronic states found in our DFT code, and keeps it with the hole. Of the charges that stayed at the defect, those given are up to three that HSE06 has lowest as the Fermi level crosses the gap of Si₀.₇₅Ge₀.₂₅, with the one at its top, and the neutral one of a bare O vacancy. None under −4 was tried, and those over +4 only for some impurities and added protons. The defect's own images are removed by that model too, with static permittivities, and its cell is lined up with the clean stack at the far atoms. Each binding energy is calculated as a difference from the same line in a gas, and put on an absolute scale by the measured O 1s at 539.9 eV in H₂O (as given in Huang, J. Chem. Theory Comput., 20, 7990, 2024). A shift uses no measured value. The valence edge of Si₀.₇₅Ge₀.₂₅ is its bulk's, at the layer's middle in the clean stack, in each functional's own bands, and a crystal's includes spin–orbit coupling. Its distance from this cell's last filled level is our DFT code's, with r²SCAN's for PBEsol. A measurement from the Fermi level is higher by that level's height over the edge. Against measurements, this study's HSE06 values (r²SCAN's at metals) were off on average by 0.32 eV (28.4%) in 55 shifts of atoms at interfaces or defects (with the right sign in 50 of the 51 of 0.3 eV or more), 0.33 eV (12.1%) in 16 shifts between layers (with the right sign in 16 of the 16 of 0.3 eV or more) and 0.42 eV (42% of a typical shift of 1 eV) in 38 lines counted from another element's or from a metal's Fermi level. Our marks are 25% with nine right signs in ten for each of the first two groups, and 0.5 eV for the third. By those, the first misses. Without GeO₂'s values, whose miss led us to change Ge's PAW file, the first group was 0.29 eV (26.6%) off, and the first misses. 49 more measured values have no calculated one. A measured peak's assignment to a bonding is itself often inferred, and some were measured on another shell, as Ga's and Ge's 3d. Of the shifts in the first two groups, O's 12 were 0.50 eV (32.1%) off. As a test of the frozen core, HSE06's shifts between gas molecules were set against all-electron ΔSCF in PySCF: O 1s was, on average over 15 shifts, 0.02 eV (1%) off. Each value is one atom's, in one small model, and atoms of one bonding differ by a few tenths of an eV in a glass. The core is frozen but for the hole."}], "members": [{"member": "0%: a dangling bond on Si, backed by three O (built at H127), 4.0 Å into the amorphous SiO₂ from interface 2: O168, 1.8 Å from the defect's centre, with bonds to three Si", "note": "With the defect in charge +1, Si126 lies 1.8 Å from its own site in the clean stack.", "HSE06": 2.84, "r²SCAN": 2.78}, {"member": "25%: a dangling bond on Si, backed by three O (built at H127), 4.0 Å into the amorphous SiO₂ from interface 2: O168, 1.8 Å from the defect's centre, with bonds to three Si", "note": "With the defect in charge +1, Si126 lies 1.8 Å from its own site in the clean stack.", "HSE06": 2.84, "r²SCAN": 2.77}], "agreement": {"margin": 0.1, "r²SCAN against HSE06": {"on_each_member's_sign": {"agree": 2, "disagree": 0}, "on_each_pair's_order": {"agree": 0, "disagree": 0, "too_close_to_tell": 1}, "mean_difference": -0.065, "mean_absolute_difference_as_percent_of_the_mean_size": 2.3, "mean_absolute_difference_in_changes_between_members_as_percent_of_their_mean_size": null}}}, {"quantity": "the change that the defect makes in an atom's Si 2p binding energy, in eV, with the defect in charge +1", "methods_and_checks": [{"for": ["0%: a dangling bond on Si, backed by three O (built at H127), 4.0 Å into the amorphous SiO₂ from interface 2: Si126, 0.0 Å from the defect's centre, with bonds to four O", "0%: a dangling bond on Si, backed by three O (built at H127), 4.0 Å into the amorphous SiO₂ from interface 2: Si133, 3.1 Å from the defect's centre, with bonds to four O"], "about": "XPS binding energies by ΔSCF in VASP 6.6.1, with plane waves to 420 eV and PAW potentials, in the screened hybrid HSE06, the meta-GGA r²SCAN and the GGA PBEsol, each self-consistent. A binding energy is the total energy with one core electron taken from one atom, less the ground state's, with the atoms held. The valence electrons relax about the hole. The hole is spherical and has no spin, and the other core electrons are frozen, so there are no multiplets, spin–orbit splittings, satellites or widths. The structures were relaxed beforehand in our DFT code's HSE06. The runs have the one k-point (¼, ¼, ¼). The electron leaves the cell, and the hole's periodic images are removed by this study's own solution of Komsa and Pasquarello's model, with the layers' calculated optical permittivities. That leaves a lone hole at its nearest interface, with the thick layer on each side going on for ever, and with any layer of under 8.5 Å between them as it is. No layer has free carriers. The defect has the lowest form that a search found near its site, from starts that were built by rule or proposed by learned potentials. It's named as it was built, and its bonds show what it became. Only a few of the added and near atoms have a hole. Most near ones were picked for a bond to an added atom or for the largest change of their potential in our DFT code, so they aren't typical. Each charge has the spin that a search for lower electronic states found in our DFT code, and keeps it with the hole. Of the charges that stayed at the defect, those given are up to three that HSE06 has lowest as the Fermi level crosses the gap of Si, with the one at its top, and the neutral one of a bare O vacancy. None under −4 was tried, and those over +4 only for some impurities and added protons. The defect's own images are removed by that model too, with static permittivities, and its cell is lined up with the clean stack at the far atoms. Each binding energy is calculated as a difference from the same line in a gas, and put on an absolute scale by the measured Si 2p at 107.3 eV in SiH₄ (as given in Ozaki, arXiv:1607.05544, 2016). A shift uses no measured value. The valence edge of Si is its bulk's, at the layer's middle in the clean stack, in each functional's own bands, and a crystal's includes spin–orbit coupling. Its distance from this cell's last filled level is our DFT code's, with r²SCAN's for PBEsol. A measurement from the Fermi level is higher by that level's height over the edge. Against measurements, this study's HSE06 values (r²SCAN's at metals) were off on average by 0.32 eV (28.4%) in 55 shifts of atoms at interfaces or defects (with the right sign in 50 of the 51 of 0.3 eV or more), 0.33 eV (12.1%) in 16 shifts between layers (with the right sign in 16 of the 16 of 0.3 eV or more) and 0.42 eV (42% of a typical shift of 1 eV) in 38 lines counted from another element's or from a metal's Fermi level. Our marks are 25% with nine right signs in ten for each of the first two groups, and 0.5 eV for the third. By those, the first misses. Without GeO₂'s values, whose miss led us to change Ge's PAW file, the first group was 0.29 eV (26.6%) off, and the first misses. 49 more measured values have no calculated one. A measured peak's assignment to a bonding is itself often inferred, and some were measured on another shell, as Ga's and Ge's 3d. Of the shifts in the first two groups, Si's 36 were 0.20 eV (10.8%) off. As a test of the frozen core, HSE06's shifts between gas molecules were set against all-electron ΔSCF in PySCF: Si 2p was, on average over 5 shifts, 0.26 eV (12%) too large. Each value is one atom's, in one small model, and atoms of one bonding differ by a few tenths of an eV in a glass. The core is frozen but for the hole."}, {"for": ["25%: a dangling bond on Si, backed by three O (built at H127), 4.0 Å into the amorphous SiO₂ from interface 2: Si126, 0.0 Å from the defect's centre, with bonds to four O", "25%: a dangling bond on Si, backed by three O (built at H127), 4.0 Å into the amorphous SiO₂ from interface 2: Si133, 3.1 Å from the defect's centre, with bonds to four O"], "about": "XPS binding energies by ΔSCF in VASP 6.6.1, with plane waves to 420 eV and PAW potentials, in the screened hybrid HSE06, the meta-GGA r²SCAN and the GGA PBEsol, each self-consistent. A binding energy is the total energy with one core electron taken from one atom, less the ground state's, with the atoms held. The valence electrons relax about the hole. The hole is spherical and has no spin, and the other core electrons are frozen, so there are no multiplets, spin–orbit splittings, satellites or widths. The structures were relaxed beforehand in our DFT code's HSE06. The runs have the one k-point (¼, ¼, ¼). The electron leaves the cell, and the hole's periodic images are removed by this study's own solution of Komsa and Pasquarello's model, with the layers' calculated optical permittivities. That leaves a lone hole at its nearest interface, with the thick layer on each side going on for ever, and with any layer of under 8.5 Å between them as it is. No layer has free carriers. The defect has the lowest form that a search found near its site, from starts that were built by rule or proposed by learned potentials. It's named as it was built, and its bonds show what it became. Only a few of the added and near atoms have a hole. Most near ones were picked for a bond to an added atom or for the largest change of their potential in our DFT code, so they aren't typical. Each charge has the spin that a search for lower electronic states found in our DFT code, and keeps it with the hole. Of the charges that stayed at the defect, those given are up to three that HSE06 has lowest as the Fermi level crosses the gap of Si₀.₇₅Ge₀.₂₅, with the one at its top, and the neutral one of a bare O vacancy. None under −4 was tried, and those over +4 only for some impurities and added protons. The defect's own images are removed by that model too, with static permittivities, and its cell is lined up with the clean stack at the far atoms. Each binding energy is calculated as a difference from the same line in a gas, and put on an absolute scale by the measured Si 2p at 107.3 eV in SiH₄ (as given in Ozaki, arXiv:1607.05544, 2016). A shift uses no measured value. The valence edge of Si₀.₇₅Ge₀.₂₅ is its bulk's, at the layer's middle in the clean stack, in each functional's own bands, and a crystal's includes spin–orbit coupling. Its distance from this cell's last filled level is our DFT code's, with r²SCAN's for PBEsol. A measurement from the Fermi level is higher by that level's height over the edge. Against measurements, this study's HSE06 values (r²SCAN's at metals) were off on average by 0.32 eV (28.4%) in 55 shifts of atoms at interfaces or defects (with the right sign in 50 of the 51 of 0.3 eV or more), 0.33 eV (12.1%) in 16 shifts between layers (with the right sign in 16 of the 16 of 0.3 eV or more) and 0.42 eV (42% of a typical shift of 1 eV) in 38 lines counted from another element's or from a metal's Fermi level. Our marks are 25% with nine right signs in ten for each of the first two groups, and 0.5 eV for the third. By those, the first misses. Without GeO₂'s values, whose miss led us to change Ge's PAW file, the first group was 0.29 eV (26.6%) off, and the first misses. 49 more measured values have no calculated one. A measured peak's assignment to a bonding is itself often inferred, and some were measured on another shell, as Ga's and Ge's 3d. Of the shifts in the first two groups, Si's 36 were 0.20 eV (10.8%) off. As a test of the frozen core, HSE06's shifts between gas molecules were set against all-electron ΔSCF in PySCF: Si 2p was, on average over 5 shifts, 0.26 eV (12%) too large. Each value is one atom's, in one small model, and atoms of one bonding differ by a few tenths of an eV in a glass. The core is frozen but for the hole."}], "members": [{"member": "0%: a dangling bond on Si, backed by three O (built at H127), 4.0 Å into the amorphous SiO₂ from interface 2: Si126, 0.0 Å from the defect's centre, with bonds to four O", "note": "With the defect in charge +1, Si126 lies 1.8 Å from its own site in the clean stack.", "HSE06": 2.12, "r²SCAN": 2.09}, {"member": "0%: a dangling bond on Si, backed by three O (built at H127), 4.0 Å into the amorphous SiO₂ from interface 2: Si133, 3.1 Å from the defect's centre, with bonds to four O", "note": "With the defect in charge +1, Si126 lies 1.8 Å from its own site in the clean stack.", "HSE06": 1.48, "r²SCAN": 1.47}, {"member": "25%: a dangling bond on Si, backed by three O (built at H127), 4.0 Å into the amorphous SiO₂ from interface 2: Si126, 0.0 Å from the defect's centre, with bonds to four O", "note": "With the defect in charge +1, Si126 lies 1.8 Å from its own site in the clean stack.", "HSE06": 2.1, "r²SCAN": 2.08}, {"member": "25%: a dangling bond on Si, backed by three O (built at H127), 4.0 Å into the amorphous SiO₂ from interface 2: Si133, 3.1 Å from the defect's centre, with bonds to four O", "note": "With the defect in charge +1, Si126 lies 1.8 Å from its own site in the clean stack.", "HSE06": 1.47, "r²SCAN": 1.46}], "agreement": {"margin": 0.1, "r²SCAN against HSE06": {"on_each_member's_sign": {"agree": 4, "disagree": 0}, "on_each_pair's_order": {"agree": 4, "disagree": 0, "too_close_to_tell": 2}, "mean_difference": -0.0175, "mean_absolute_difference_as_percent_of_the_mean_size": 1.0, "mean_absolute_difference_in_changes_between_members_as_percent_of_their_mean_size": 2.7}}}, {"quantity": "the change that the defect makes in an atom's O 1s binding energy, in eV, with the defect in charge 0", "methods_and_checks": [{"for": ["0%: a dangling bond on Si, backed by three O (built at H127), 4.3 Å into the amorphous SiO₂ from interface 2: O168, 4.1 Å from the defect's centre, with bonds to two Si"], "about": "XPS binding energies by ΔSCF in VASP 6.6.1, with plane waves to 420 eV and PAW potentials, in the screened hybrid HSE06, the meta-GGA r²SCAN and the GGA PBEsol, each self-consistent. A binding energy is the total energy with one core electron taken from one atom, less the ground state's, with the atoms held. The valence electrons relax about the hole. The hole is spherical and has no spin, and the other core electrons are frozen, so there are no multiplets, spin–orbit splittings, satellites or widths. The structures were relaxed beforehand in our DFT code's HSE06. The runs have the one k-point (¼, ¼, ¼). The electron leaves the cell, and the hole's periodic images are removed by this study's own solution of Komsa and Pasquarello's model, with the layers' calculated optical permittivities. That leaves a lone hole at its nearest interface, with the thick layer on each side going on for ever, and with any layer of under 8.5 Å between them as it is. No layer has free carriers. The defect has the lowest form that a search found near its site, from starts that were built by rule or proposed by learned potentials. It's named as it was built, and its bonds show what it became. Only a few of the added and near atoms have a hole. Most near ones were picked for a bond to an added atom or for the largest change of their potential in our DFT code, so they aren't typical. Each charge has the spin that a search for lower electronic states found in our DFT code, and keeps it with the hole. Of the charges that stayed at the defect, those given are up to three that HSE06 has lowest as the Fermi level crosses the gap of Si, with the one at its top, and the neutral one of a bare O vacancy. None under −4 was tried, and those over +4 only for some impurities and added protons. The defect's own images are removed by that model too, with static permittivities, and its cell is lined up with the clean stack at the far atoms. Each binding energy is calculated as a difference from the same line in a gas, and put on an absolute scale by the measured O 1s at 539.9 eV in H₂O (as given in Huang, J. Chem. Theory Comput., 20, 7990, 2024). A shift uses no measured value. The valence edge of Si is its bulk's, at the layer's middle in the clean stack, in each functional's own bands, and a crystal's includes spin–orbit coupling. Its distance from this cell's last filled level is our DFT code's, with r²SCAN's for PBEsol. A measurement from the Fermi level is higher by that level's height over the edge. Against measurements, this study's HSE06 values (r²SCAN's at metals) were off on average by 0.32 eV (28.4%) in 55 shifts of atoms at interfaces or defects (with the right sign in 50 of the 51 of 0.3 eV or more), 0.33 eV (12.1%) in 16 shifts between layers (with the right sign in 16 of the 16 of 0.3 eV or more) and 0.42 eV (42% of a typical shift of 1 eV) in 38 lines counted from another element's or from a metal's Fermi level. Our marks are 25% with nine right signs in ten for each of the first two groups, and 0.5 eV for the third. By those, the first misses. Without GeO₂'s values, whose miss led us to change Ge's PAW file, the first group was 0.29 eV (26.6%) off, and the first misses. 49 more measured values have no calculated one. A measured peak's assignment to a bonding is itself often inferred, and some were measured on another shell, as Ga's and Ge's 3d. Of the shifts in the first two groups, O's 12 were 0.50 eV (32.1%) off. As a test of the frozen core, HSE06's shifts between gas molecules were set against all-electron ΔSCF in PySCF: O 1s was, on average over 15 shifts, 0.02 eV (1%) off. Each value is one atom's, in one small model, and atoms of one bonding differ by a few tenths of an eV in a glass. The core is frozen but for the hole."}, {"for": ["25%: a dangling bond on Si, backed by three O (built at H127), 4.3 Å into the amorphous SiO₂ from interface 2: O168, 4.1 Å from the defect's centre, with bonds to two Si"], "about": "XPS binding energies by ΔSCF in VASP 6.6.1, with plane waves to 420 eV and PAW potentials, in the screened hybrid HSE06, the meta-GGA r²SCAN and the GGA PBEsol, each self-consistent. A binding energy is the total energy with one core electron taken from one atom, less the ground state's, with the atoms held. The valence electrons relax about the hole. The hole is spherical and has no spin, and the other core electrons are frozen, so there are no multiplets, spin–orbit splittings, satellites or widths. The structures were relaxed beforehand in our DFT code's HSE06. The runs have the one k-point (¼, ¼, ¼). The electron leaves the cell, and the hole's periodic images are removed by this study's own solution of Komsa and Pasquarello's model, with the layers' calculated optical permittivities. That leaves a lone hole at its nearest interface, with the thick layer on each side going on for ever, and with any layer of under 8.5 Å between them as it is. No layer has free carriers. The defect has the lowest form that a search found near its site, from starts that were built by rule or proposed by learned potentials. It's named as it was built, and its bonds show what it became. Only a few of the added and near atoms have a hole. Most near ones were picked for a bond to an added atom or for the largest change of their potential in our DFT code, so they aren't typical. Each charge has the spin that a search for lower electronic states found in our DFT code, and keeps it with the hole. Of the charges that stayed at the defect, those given are up to three that HSE06 has lowest as the Fermi level crosses the gap of Si₀.₇₅Ge₀.₂₅, with the one at its top, and the neutral one of a bare O vacancy. None under −4 was tried, and those over +4 only for some impurities and added protons. The defect's own images are removed by that model too, with static permittivities, and its cell is lined up with the clean stack at the far atoms. Each binding energy is calculated as a difference from the same line in a gas, and put on an absolute scale by the measured O 1s at 539.9 eV in H₂O (as given in Huang, J. Chem. Theory Comput., 20, 7990, 2024). A shift uses no measured value. The valence edge of Si₀.₇₅Ge₀.₂₅ is its bulk's, at the layer's middle in the clean stack, in each functional's own bands, and a crystal's includes spin–orbit coupling. Its distance from this cell's last filled level is our DFT code's, with r²SCAN's for PBEsol. A measurement from the Fermi level is higher by that level's height over the edge. Against measurements, this study's HSE06 values (r²SCAN's at metals) were off on average by 0.32 eV (28.4%) in 55 shifts of atoms at interfaces or defects (with the right sign in 50 of the 51 of 0.3 eV or more), 0.33 eV (12.1%) in 16 shifts between layers (with the right sign in 16 of the 16 of 0.3 eV or more) and 0.42 eV (42% of a typical shift of 1 eV) in 38 lines counted from another element's or from a metal's Fermi level. Our marks are 25% with nine right signs in ten for each of the first two groups, and 0.5 eV for the third. By those, the first misses. Without GeO₂'s values, whose miss led us to change Ge's PAW file, the first group was 0.29 eV (26.6%) off, and the first misses. 49 more measured values have no calculated one. A measured peak's assignment to a bonding is itself often inferred, and some were measured on another shell, as Ga's and Ge's 3d. Of the shifts in the first two groups, O's 12 were 0.50 eV (32.1%) off. As a test of the frozen core, HSE06's shifts between gas molecules were set against all-electron ΔSCF in PySCF: O 1s was, on average over 15 shifts, 0.02 eV (1%) off. Each value is one atom's, in one small model, and atoms of one bonding differ by a few tenths of an eV in a glass. The core is frozen but for the hole."}], "members": [{"member": "0%: a dangling bond on Si, backed by three O (built at H127), 4.3 Å into the amorphous SiO₂ from interface 2: O168, 4.1 Å from the defect's centre, with bonds to two Si", "HSE06": 0.0, "r²SCAN": 0.0, "PBEsol": 0.0}, {"member": "25%: a dangling bond on Si, backed by three O (built at H127), 4.3 Å into the amorphous SiO₂ from interface 2: O168, 4.1 Å from the defect's centre, with bonds to two Si", "HSE06": 0.0, "r²SCAN": 0.0, "PBEsol": 0.0}], "agreement": {"margin": 0.1, "all methods": {"on_each_member's_sign": {"agree": 0, "disagree": 0, "too_close_to_tell": 2}, "on_each_pair's_order": {"agree": 0, "disagree": 0, "too_close_to_tell": 1}}, "r²SCAN against HSE06": {"on_each_member's_sign": {"agree": 0, "disagree": 0, "too_close_to_tell": 2}, "on_each_pair's_order": {"agree": 0, "disagree": 0, "too_close_to_tell": 1}, "mean_difference": 0.0, "mean_absolute_difference_as_percent_of_the_mean_size": null, "mean_absolute_difference_in_changes_between_members_as_percent_of_their_mean_size": null}, "PBEsol against HSE06": {"on_each_member's_sign": {"agree": 0, "disagree": 0, "too_close_to_tell": 2}, "on_each_pair's_order": {"agree": 0, "disagree": 0, "too_close_to_tell": 1}, "mean_difference": 0.0, "mean_absolute_difference_as_percent_of_the_mean_size": null, "mean_absolute_difference_in_changes_between_members_as_percent_of_their_mean_size": null}}}, {"quantity": "the change that the defect makes in an atom's Si 2p binding energy, in eV, with the defect in charge 0", "methods_and_checks": [{"for": ["0%: a dangling bond on Si, backed by three O (built at H127), 4.3 Å into the amorphous SiO₂ from interface 2: Si133, 4.9 Å from the defect's centre, with bonds to four O"], "about": "XPS binding energies by ΔSCF in VASP 6.6.1, with plane waves to 420 eV and PAW potentials, in the screened hybrid HSE06, the meta-GGA r²SCAN and the GGA PBEsol, each self-consistent. A binding energy is the total energy with one core electron taken from one atom, less the ground state's, with the atoms held. The valence electrons relax about the hole. The hole is spherical and has no spin, and the other core electrons are frozen, so there are no multiplets, spin–orbit splittings, satellites or widths. The structures were relaxed beforehand in our DFT code's HSE06. The runs have the one k-point (¼, ¼, ¼). The electron leaves the cell, and the hole's periodic images are removed by this study's own solution of Komsa and Pasquarello's model, with the layers' calculated optical permittivities. That leaves a lone hole at its nearest interface, with the thick layer on each side going on for ever, and with any layer of under 8.5 Å between them as it is. No layer has free carriers. The defect has the lowest form that a search found near its site, from starts that were built by rule or proposed by learned potentials. It's named as it was built, and its bonds show what it became. Only a few of the added and near atoms have a hole. Most near ones were picked for a bond to an added atom or for the largest change of their potential in our DFT code, so they aren't typical. Each charge has the spin that a search for lower electronic states found in our DFT code, and keeps it with the hole. Of the charges that stayed at the defect, those given are up to three that HSE06 has lowest as the Fermi level crosses the gap of Si, with the one at its top, and the neutral one of a bare O vacancy. None under −4 was tried, and those over +4 only for some impurities and added protons. The defect's own images are removed by that model too, with static permittivities, and its cell is lined up with the clean stack at the far atoms. Each binding energy is calculated as a difference from the same line in a gas, and put on an absolute scale by the measured Si 2p at 107.3 eV in SiH₄ (as given in Ozaki, arXiv:1607.05544, 2016). A shift uses no measured value. The valence edge of Si is its bulk's, at the layer's middle in the clean stack, in each functional's own bands, and a crystal's includes spin–orbit coupling. Its distance from this cell's last filled level is our DFT code's, with r²SCAN's for PBEsol. A measurement from the Fermi level is higher by that level's height over the edge. Against measurements, this study's HSE06 values (r²SCAN's at metals) were off on average by 0.32 eV (28.4%) in 55 shifts of atoms at interfaces or defects (with the right sign in 50 of the 51 of 0.3 eV or more), 0.33 eV (12.1%) in 16 shifts between layers (with the right sign in 16 of the 16 of 0.3 eV or more) and 0.42 eV (42% of a typical shift of 1 eV) in 38 lines counted from another element's or from a metal's Fermi level. Our marks are 25% with nine right signs in ten for each of the first two groups, and 0.5 eV for the third. By those, the first misses. Without GeO₂'s values, whose miss led us to change Ge's PAW file, the first group was 0.29 eV (26.6%) off, and the first misses. 49 more measured values have no calculated one. A measured peak's assignment to a bonding is itself often inferred, and some were measured on another shell, as Ga's and Ge's 3d. Of the shifts in the first two groups, Si's 36 were 0.20 eV (10.8%) off. As a test of the frozen core, HSE06's shifts between gas molecules were set against all-electron ΔSCF in PySCF: Si 2p was, on average over 5 shifts, 0.26 eV (12%) too large. Each value is one atom's, in one small model, and atoms of one bonding differ by a few tenths of an eV in a glass. The core is frozen but for the hole."}, {"for": ["25%: a dangling bond on Si, backed by three O (built at H127), 4.3 Å into the amorphous SiO₂ from interface 2: Si133, 4.9 Å from the defect's centre, with bonds to four O"], "about": "XPS binding energies by ΔSCF in VASP 6.6.1, with plane waves to 420 eV and PAW potentials, in the screened hybrid HSE06, the meta-GGA r²SCAN and the GGA PBEsol, each self-consistent. A binding energy is the total energy with one core electron taken from one atom, less the ground state's, with the atoms held. The valence electrons relax about the hole. The hole is spherical and has no spin, and the other core electrons are frozen, so there are no multiplets, spin–orbit splittings, satellites or widths. The structures were relaxed beforehand in our DFT code's HSE06. The runs have the one k-point (¼, ¼, ¼). The electron leaves the cell, and the hole's periodic images are removed by this study's own solution of Komsa and Pasquarello's model, with the layers' calculated optical permittivities. That leaves a lone hole at its nearest interface, with the thick layer on each side going on for ever, and with any layer of under 8.5 Å between them as it is. No layer has free carriers. The defect has the lowest form that a search found near its site, from starts that were built by rule or proposed by learned potentials. It's named as it was built, and its bonds show what it became. Only a few of the added and near atoms have a hole. Most near ones were picked for a bond to an added atom or for the largest change of their potential in our DFT code, so they aren't typical. Each charge has the spin that a search for lower electronic states found in our DFT code, and keeps it with the hole. Of the charges that stayed at the defect, those given are up to three that HSE06 has lowest as the Fermi level crosses the gap of Si₀.₇₅Ge₀.₂₅, with the one at its top, and the neutral one of a bare O vacancy. None under −4 was tried, and those over +4 only for some impurities and added protons. The defect's own images are removed by that model too, with static permittivities, and its cell is lined up with the clean stack at the far atoms. Each binding energy is calculated as a difference from the same line in a gas, and put on an absolute scale by the measured Si 2p at 107.3 eV in SiH₄ (as given in Ozaki, arXiv:1607.05544, 2016). A shift uses no measured value. The valence edge of Si₀.₇₅Ge₀.₂₅ is its bulk's, at the layer's middle in the clean stack, in each functional's own bands, and a crystal's includes spin–orbit coupling. Its distance from this cell's last filled level is our DFT code's, with r²SCAN's for PBEsol. A measurement from the Fermi level is higher by that level's height over the edge. Against measurements, this study's HSE06 values (r²SCAN's at metals) were off on average by 0.32 eV (28.4%) in 55 shifts of atoms at interfaces or defects (with the right sign in 50 of the 51 of 0.3 eV or more), 0.33 eV (12.1%) in 16 shifts between layers (with the right sign in 16 of the 16 of 0.3 eV or more) and 0.42 eV (42% of a typical shift of 1 eV) in 38 lines counted from another element's or from a metal's Fermi level. Our marks are 25% with nine right signs in ten for each of the first two groups, and 0.5 eV for the third. By those, the first misses. Without GeO₂'s values, whose miss led us to change Ge's PAW file, the first group was 0.29 eV (26.6%) off, and the first misses. 49 more measured values have no calculated one. A measured peak's assignment to a bonding is itself often inferred, and some were measured on another shell, as Ga's and Ge's 3d. Of the shifts in the first two groups, Si's 36 were 0.20 eV (10.8%) off. As a test of the frozen core, HSE06's shifts between gas molecules were set against all-electron ΔSCF in PySCF: Si 2p was, on average over 5 shifts, 0.26 eV (12%) too large. Each value is one atom's, in one small model, and atoms of one bonding differ by a few tenths of an eV in a glass. The core is frozen but for the hole."}], "members": [{"member": "0%: a dangling bond on Si, backed by three O (built at H127), 4.3 Å into the amorphous SiO₂ from interface 2: Si133, 4.9 Å from the defect's centre, with bonds to four O", "HSE06": 0.0, "r²SCAN": 0.0, "PBEsol": 0.0}, {"member": "25%: a dangling bond on Si, backed by three O (built at H127), 4.3 Å into the amorphous SiO₂ from interface 2: Si133, 4.9 Å from the defect's centre, with bonds to four O", "HSE06": 0.0, "r²SCAN": 0.0, "PBEsol": 0.0}], "agreement": {"margin": 0.1, "all methods": {"on_each_member's_sign": {"agree": 0, "disagree": 0, "too_close_to_tell": 2}, "on_each_pair's_order": {"agree": 0, "disagree": 0, "too_close_to_tell": 1}}, "r²SCAN against HSE06": {"on_each_member's_sign": {"agree": 0, "disagree": 0, "too_close_to_tell": 2}, "on_each_pair's_order": {"agree": 0, "disagree": 0, "too_close_to_tell": 1}, "mean_difference": 0.0, "mean_absolute_difference_as_percent_of_the_mean_size": null, "mean_absolute_difference_in_changes_between_members_as_percent_of_their_mean_size": null}, "PBEsol against HSE06": {"on_each_member's_sign": {"agree": 0, "disagree": 0, "too_close_to_tell": 2}, "on_each_pair's_order": {"agree": 0, "disagree": 0, "too_close_to_tell": 1}, "mean_difference": 0.0, "mean_absolute_difference_as_percent_of_the_mean_size": null, "mean_absolute_difference_in_changes_between_members_as_percent_of_their_mean_size": null}}}]}